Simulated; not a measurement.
{"film": "amorphous InGaZnO₄ (cooled at 270 K/ps)", "defect": "an oxygen vacancy", "method": "Plane-wave PAW DFT in VASP 6.6.1, with the potentials In_d, Ga_d_GW, Zn, O and H, at 450 eV, in a periodic amorphous cell of about 72 metal atoms, made self-consistent at the one k-point (¼, ¼, ¼). Each run begins with a rough one in PBEsol, which in a charged cell gives a BRMIX warning, as it starts from neutral atoms. Every run is a single point at a structure that r²SCAN relaxed in our DFT code, in a cell that a learned potential had quenched. A defect's structure is a minimum from a search about one site. It needn't be the lowest there, nor its charge the stable one. The cell has one defect for about 100 O, and a uniform background cancels any charge. Its O are matched to the perfect film's by the least movement, which also names any vacant site, and a distance from the defect is from the nearest of that site and its H. r²SCAN and LAK are meta-GGAs, and HSE06 is a screened hybrid. A quadrupole coupling, as NMR sees it, is C_Q = eQV_zz/h, where V_zz is the largest principal value in size of the electric field gradient at the nucleus, with the atoms at rest and no spin. η is that tensor's asymmetry, from 0 to 1, and near 1 the sign of C_Q means little. Q is 2.85783 for ²H, −25.58 for ¹⁷O, 772 for ¹¹⁵In, 107 for ⁷¹Ga and 122 for ⁶⁷Zn, in mb (Pyykkö, Mol. Phys. 116, 1328, 2018), the last good to 8%. The cores are frozen, so their polarisation is left out. The atoms described are any H, any hydroxyl's O, the nearest metal to any H on metal and, where electrons are trapped, the nearby metal or pair of metals whose spheres gain most s electrons in r²SCAN. Beside an H, those must also match the metals that hold the electrons in our DFT code. If that leaves no O or no metal, the most changed one is added, which is that within 4 Å whose 1s level the defect moves most, up or down. In, Ga and Zn count as bonded to O within 2.65, 2.35 and 2.5 Å, and to H within 2.45, 2.2 and 2.25, and H to O within 1.3.", "film's_making": "The film is modelled by 8 cubic, periodic and stoichiometric cells of 168 atoms, with no surface and no hydrogen of their own. A learned potential cooled each from a melt, at 270 K/ps from 1,900 to 700 K, at no pressure. r²SCAN relaxed the cells to zero pressure, though a cube keeps a shear stress of about 1 GPa, and aged them: it put a vacancy (neutral, and +2) or a proton at each O, or a hydride beside each metal atom, relaxed, undid that and relaxed again, and kept any form that was over 0.04 eV lower with no O–O or metal–metal bond. A wider search can still find lower ones. A sputtered or ALD film isn't made so, and its structure may differ.", "known_errors": "Against PySCF's r²SCAN with all electrons in 11 small molecules, the gradients at In, Ga and Zn were on average 10 to 12% too small with the usual potentials, and 2 to 4% with semicore ones, which free the next s and p shells. With either they were about 4% too small at O, and 3% too large at H. In four cells of amorphous InGaZnO₄, semicore potentials raised In's by 10%, Ga's by 9% and Zn's by 4%. No value here is corrected for that. In five defects' cells with the usual potentials, a cutoff of 600 eV or four k-points moved an element's in r²SCAN by under 1% on average. No larger cell was tried, and no second code has repeated a film.", "lab_check": "Against seven measured couplings of Zn, Ga and O in crystalline oxides and hydroxides, r²SCAN's median miss was 20%, which misses our bar of 15%, LAK's 20% and HSE06's 18%. r²SCAN's were 20 to 26% too small at three Ga, 43% at the one Zn, and up to 17% too large at three O. With semicore potentials, which we tried afterwards, its median miss was 18%. We found none at In or H, or in a film.", "series": "Quadrupole couplings: oxygen vacancies in amorphous InGaZnO₄ (cooled at 270 K/ps)", "cell": {"name": "cell 6, site 118", "atoms_with_no_defect": "In24 Ga24 Zn24 O96", "side_Å": 12.91, "film's_density_g/cm³": 5.75}, "charge": "+2", "metals_about_the_vacant_site_in_the_perfect_film": "InZn3", "atoms_within_4_Å_of_the_defect_or_described_below,_by_their_numbers_in_this_cell,_xyz_in_Å": "the vacant site: 0.00 0.00 0.00; Zn 70: 0.55 -1.14 1.46; Zn 61: -1.59 1.14 -0.71; O 114: -0.07 1.06 -1.84; O 79: -0.37 -2.21 0.15; O 82: -2.17 0.58 1.15; In 10: 1.36 -0.42 -2.15; Zn 66: -1.46 -2.01 -1.54; O 75: 2.28 -1.70 -0.81; O 90: 0.23 -0.05 2.95; O 112: -2.65 -0.56 -1.35; O 119: 2.85 0.71 1.36; Ga 27: -1.43 0.78 2.82; O 84: 2.81 1.03 -1.52; Ga 40: 2.75 1.96 0.04; O 127: 0.05 -2.04 -2.76; O 88: 1.97 -2.23 2.08; O 137: 1.62 3.15 0.94; O 146: -2.22 2.98 -0.66; In 23: 1.04 -3.50 -1.03; O 126: -0.97 2.57 2.69; In 5: 3.50 -1.28 0.98; In 19: -3.79 -0.61 0.51; In 16: -1.77 -3.30 1.29", "about_this_form": ["The film doesn't go back once this defect is undone, so its changes include a lasting rearrangement."], "nuclei": [{"nucleus": "¹⁷O of atom 79", "is": "the most changed O within 4 Å", "neighbours_(and_how_many_O_each_metal_has)": "Zn at 1.93 Å (3 O), Zn at 2.02 Å (4 O), In at 2.10 Å (5 O), In at 2.25 Å (6 O)", "from_the_defect_Å": 2.25, "in_the_perfect_film": "Zn at 1.96 Å (4 O), In at 2.10 Å (4 O), In at 2.24 Å (6 O), In at 2.37 Å (6 O)", "moved_from_there_Å": 0.71, "in_the_perfect_film_in_r²SCAN": {"C_Q_MHz": 4.07, "η": 0.43}, "C_Q_MHz": {"r²SCAN": 2.7, "LAK": 2.59, "HSE06": 2.81}, "η": {"r²SCAN": 0.66, "LAK": 0.68, "HSE06": 0.6}}, {"nucleus": "⁶⁷Zn of atom 70", "is": "the most changed metal within 4 Å", "neighbours": "O at 1.87, 1.90 and 1.93 Å; nearest metal In at 2.99 Å", "from_the_defect_Å": 1.94, "in_the_perfect_film": "O at 1.93, 1.93, 1.96 and 2.12 Å; nearest metal In at 2.86 Å", "moved_from_there_Å": 0.69, "in_the_perfect_film_in_r²SCAN": {"C_Q_MHz": 24.9, "η": 0.38}, "C_Q_MHz": {"r²SCAN": 49.4, "LAK": 50.1, "HSE06": 50.0}, "η": {"r²SCAN": 0.25, "LAK": 0.24, "HSE06": 0.28}}], "other_atoms_within_4_Å": {"columns": "the atom (and its neighbours), its distance from the defect in Å, C_Q in MHz in the perfect film in r²SCAN, the same here in r²SCAN, LAK and HSE06, and η here in r²SCAN", "rows": ["Zn 61 (4 O, was 3 O) 2.08 48.5 28.4 29.0 28.9 0.42", "O 114 (In2Zn) 2.13 3.11 5.84 5.33 6.14 0.41", "O 82 (InGaZn, was In2Ga) 2.52 -4.88 5.10 4.83 5.29 0.93", "In 10 (5 O, was 6 O) 2.58 263 186 183 195 0.59", "Zn 66 (4 O) 2.92 -14.8 21.2 21.6 21.7 0.88", "O 75 (In3Zn) 2.95 -1.91 -1.97 -1.76 -2.14 0.59", "O 90 (InGaZn, was In2GaZn) 2.96 2.10 -2.11 -2.10 2.15 0.97", "O 112 (InGaZn2) 3.03 -3.21 -2.73 -2.64 -2.83 0.76", "O 119 (In2Ga, was In2GaZn) 3.24 2.99 2.91 2.67 3.06 0.44", "Ga 27 (4 O) 3.26 -24.5 -15.7 -15.7 -16.4 0.98", "O 84 (InGa2) 3.35 5.27 4.88 4.54 5.09 0.77", "Ga 40 (4 O) 3.38 31.4 31.7 31.6 32.8 0.26", "O 127 (In3Zn) 3.43 -3.19 3.18 2.93 3.35 0.35", "O 88 (In2Zn2) 3.63 3.43 4.77 4.44 5.01 0.77", "O 137 (In2Ga) 3.67 4.37 4.39 4.04 4.64 0.70", "O 146 (In3Zn) 3.77 2.39 1.84 1.73 1.94 0.61", "In 23 (6 O) 3.79 180 203 202 216 0.98", "O 126 (In2Ga, was In3Ga) 3.84 2.21 5.14 4.78 5.39 0.32", "In 5 (6 O) 3.86 -106 -98 -97 -104 0.48", "In 19 (6 O) 3.87 275 261 259 273 0.32", "In 16 (5 O, was 4 O) 3.96 217 -318 -317 -336 0.79"]}, "run_times": ["r²SCAN ground state, with core levels and field gradients, in VASP, 2 runs (167 to 168 atoms): 670 to 1,153 s each on 16 vCPUs (AMD EPYC, Intel Xeon).", "LAK ground state, with core levels and field gradients, in VASP (167 atoms): 903 s on 16 vCPUs (AMD EPYC).", "HSE06 ground state, with core levels and field gradients, in VASP (167 atoms): 2,638 s on 16 vCPUs (Intel Xeon)."]}